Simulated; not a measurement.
{"property": "hyperfine couplings of a paramagnetic defect, as ESR and ENDOR would see them", "host": "zinc-blende GaAs", "formula": "GaAs", "defect": "vanadium (V, which isn't a vacancy) on a site of Ga", "symbol": "V_Ga", "charge": -1, "spin_S": "3/2", "method": "Every coupling is calculated by DFT, and not measured, in the plane-wave PAW program VASP 6.6.1 (a patched build), with the tensors as in Szász, Hornos, Marsman and Gali (Phys. Rev. B 88, 075202). Each is under its method's name: the screened hybrid HSE06; DD-PBE0, an unscreened hybrid with a share of 1/ε∞ = 0.086 of exact exchange (with ε∞ from r²SCAN in our DFT code); the meta-GGA r²SCAN; or the GGA PBEsol. With less exact exchange a trapped carrier tends to spread further. The cell has 216 sites, on r²SCAN's lattice from our DFT code, with one mean-value k-point, a cutoff of 400 eV and the PAW files As_GW, Ga_GW and V_pv. The starting structure and the spin came from an earlier search over sites, shapes and spins, in r²SCAN and HSE06 in our DFT code. HSE06 relaxed it at that spin, aiming at forces under 0.05 eV/Å. Each method was then made self-consistent at that one structure and spin, from HSE06's orbitals. To show the one k-point's error, which is probably smaller in the hybrids, PBEsol was also run on a 2×2×2 Monkhorst–Pack mesh. The contact term includes VASP's perturbative term for the core's polarisation at V, which VASP finds with a GGA's potential in every method. It leaves out the frozen core's polarisation at As and Ga. No quadrupole coupling is given for Ga, as the field gradient there depends too much on the PAW file or on spin–orbit coupling. No zero-field splitting is given, since this method can't give one for spins on heavier atoms or on separate anions. The calculation is scalar-relativistic, with no spin–orbit coupling, and so has no g shift and no orbital term. It has no vibrations either. Nuclear spins, moments and abundances are from EasySpin's table, after Stone (IAEA INDC(NDS)-0658 and 0650). For V the quadrupole moment is from Stone's later table (INDC(NDS)-0833).", "lab_check": "For transition-metal guests' own nuclei, the method missed its check against 28 measured couplings: HSE06's median error in a coupling's size was 39%, with 8 within 30%. DD-PBE0's was 39%, r²SCAN's 51% and PBEsol's 48%. Even the 16 d³ and d⁵ ions of V to Fe, which have little orbital moment, were all too small in size in HSE06, by 30 to 57%. The 5 d⁷ and d⁸ ions of Co, Ni and Cu, whose orbital term is left out, were all too large, by 15 to 216%. For nuclei other than transition-metal guests' own, the method passed its check against 73 measured couplings of 45 centres: HSE06's median error in a coupling's size was 7%, with 65 within 30%. DD-PBE0's was 7%, r²SCAN's 10% and PBEsol's 19%. HSE06's median error in 16 measured quadrupole couplings' sizes was 8%, and 58 of 71 centres had the point group of their source's model. Signs weren't checked, and many of the measured values were read from abstracts or from others' tables. Another 8 measured centres have no finished calculation.", "known_error": "In tests in HSE06 on a few centres, the largest coupling of the atom with the most spin changed by up to 7% in a cell twice as large (5 centres, in SiC, AlN, Si₃N₄ and HfO₂), by up to 3% with a higher cutoff and finer grids (9 centres), and by under 1% when relaxed further (10). In the first two of those tests, weaker couplings changed by up to 11% and 6%. All of those were at the Γ point. For five more centres in smaller cells of InGaZnO₄, In₂O₃ and ZnO, three of them at a mean-value point, the higher cutoff and finer grids changed none by over 4%. In narrower gaps the spin reaches further, and the errors are larger: for Se⁺ in Si, in PBEsol, 512 sites on a mesh changed the nearest Si's coupling by about 20%, and a weaker one by over a factor of two. Each PAW file was tested on a few small radicals or free ions, against all-electron X2C in PySCF in the same functional, with the coupling's operator by our own code. Each isotope below has VASP's error in a for the worst test with s-like spin, and for the worst with pure p or d spin, whose a comes from polarisation alone, where there was such a test. Those errors are percentages of the all-electron HSE06 value, and a positive one lies on the side away from zero. With p or d spin, much of r²SCAN's and PBEsol's difference from HSE06 in a is this error in the core's treatment, so b and the atoms' spins compare the functionals more fairly. The field gradients weren't tested in that way. Quadrupole couplings of B, Zn, Ga, Ge and In may be somewhat off. Searching 47 defects again, with three times the random moves, found a state that was over 0.1 eV lower at 5 of their 154 stable charges (3%), all in oxides.", "definitions": "Couplings are for H = S·A·I, with the state's whole spin S, and include the sign of the isotope's magnetic moment. The isotropic part a is the contact term. The axial part b is half of the dipolar principal value of largest size, so an axial tensor has a + 2b along its axis and a − b across it. At g = 2, 28.0 MHz splits a line by 1 mT. Vzz is the electric field gradient's principal value of largest size, and η is |Vxx − Vyy|/|Vzz|. In the methods other than HSE06, b and Vzz are from the principal values whose axes lie nearest to HSE06's. An atom's spin is the net spin, in electrons, of all the space that is nearer to it than to any other atom, so a vacancy's is shared among its neighbours. The parts by angular momentum are those within its PAW sphere, which misses much of a diffuse orbital and can take in some of a neighbour's. Places are in Å from the defect's middle. They and the axes are in the Cartesian frame of the primitive cell below. A small v is a vacancy.", "notes": ["Spin lies in the d shell of V. Except in high-spin d⁵ and octahedral d³, the missing orbital term can change its couplings by up to a factor of three, or even their sign."], "structure_in_HSE06": {"in_words": "One V lies on a 4-fold site of Ga, with 4 As at 2.50 to 2.51 Å.", "atoms_as_element_x_y_z_spin": ["V 0.00 0.00 0.00 2.78", "As -1.44 1.44 -1.45 -0.01", "As 1.52 1.29 1.52 -0.01", "As -1.29 -1.52 1.52 -0.01", "As 1.52 -1.52 -1.29 -0.01"]}, "spin_on_all_atoms_by_element": {"HSE06": {"As": 0.04, "Ga": 0.18, "V": 2.78}, "DD-PBE0": {"As": 0.09, "Ga": 0.25, "V": 2.66}, "r²SCAN": {"As": 0.07, "Ga": 0.25, "V": 2.68}, "PBEsol": {"As": 0.15, "Ga": 0.34, "V": 2.5}, "PBEsol on the mesh": {"As": 0.15, "Ga": 0.34, "V": 2.51}}, "isotopes": {"⁵¹V": {"I": "7/2", "γ/2π_MHz/T": 11.213, "Q_barn": -0.052, "natural_abundance_percent": 99.75, "tests_on_radicals": {"with pure d spin": {"all_electron_a_in_HSE06_MHz": -278, "VASP's_error_percent": {"HSE06": 1, "PBEsol": 5}}}}, "⁶⁹Ga": {"I": "3/2", "γ/2π_MHz/T": 10.248, "Q_barn": 0.171, "natural_abundance_percent": 60.108, "tests_on_radicals": {"with s-like spin": {"all_electron_a_in_HSE06_MHz": 1783, "VASP's_error_percent": {"HSE06": 1, "r²SCAN": -4, "PBEsol": 1}}, "with pure p spin": {"all_electron_a_in_HSE06_MHz": -310, "VASP's_error_percent": {"HSE06": 6, "r²SCAN": 39, "PBEsol": 2}}, "VASP's_error_in_b_in_HSE06_percent": 3}}, "⁷⁵As": {"I": "3/2", "γ/2π_MHz/T": 7.315, "Q_barn": 0.314, "natural_abundance_percent": 100.0, "tests_on_radicals": {"with s-like spin": {"all_electron_a_in_HSE06_MHz": 1127, "VASP's_error_percent": {"HSE06": 2, "r²SCAN": -3, "PBEsol": 3}}, "with pure p spin": {"all_electron_a_in_HSE06_MHz": -25.0, "VASP's_error_percent": {"HSE06": 43, "r²SCAN": 218, "PBEsol": -30}}, "VASP's_error_in_b_in_HSE06_percent": 1}}}, "about_the_shells": "No symmetry was imposed on the runs. The approximate point group has those of the crystal's operations that keep the nearby atoms within 0.07 Å (0.2 Å in a flexible network, if its bonds match), and the main spins and their couplings within 15%, in HSE06 or on a mesh if one was run. Spins and tensors are averaged over it, since the supercell and its k-point often have less symmetry than the defect. Where they split like nuclei by more than that, the group found is too low. A shell is the nuclei of one element that lie about as far from the defect's middle and whose principal values match within about 5% of the largest, by symmetry or by chance. Its values are their mean, and its place, neighbours and axis are those of one of them. Only the defect's own atoms, those with the most spin and the most strongly coupled are given, and none that lies nearly as close to the defect's image in the next cell. The values are for one frozen structure, whose spin can be gathered on fewer atoms than ESR finds. A real centre that hops or tunnels between like distortions shows their average, and one on another of the host's sites may differ.", "approximate_point_group": "C3v", "shells": [{"nucleus": "⁵¹V", "count": 1, "role": "the defect's own and the one with the most spin in HSE06", "place_Å": "0.00 0.00 0.00", "neighbours": "4 As at 2.50 to 2.51 Å", "spin_on_each_atom": {"HSE06": 2.781, "DD-PBE0": 2.658, "r²SCAN": 2.677, "PBEsol": 2.504, "PBEsol on the mesh": 2.51}, "spin_in_its_sphere_in_HSE06": {"s": 0.026, "p": 0.026, "d": 2.434}, "isotropic_a_MHz": {"HSE06": -54.5, "DD-PBE0": -43.9, "PBEsol": -38.9, "PBEsol on the mesh": -34.5}, "core's_part_of_a_in_HSE06_MHz": -216, "axial_b_MHz": {"HSE06": 11.4, "DD-PBE0": 10.1, "r²SCAN": 9.35, "PBEsol": 7.43, "PBEsol on the mesh": 5.26}, "principal_values_in_HSE06_MHz": [-65.9, -65.9, -31.6], "axis_of_b_in_HSE06": "0.58 -0.58 0.58", "quadrupole_coupling_eQVzz/h_MHz": {"HSE06": 7.55, "DD-PBE0": 7.02, "r²SCAN": 6.72, "PBEsol": 5.87, "PBEsol on the mesh": 5.19}, "η_in_HSE06": 0.0}, {"nucleus": "⁶⁹Ga", "count": 3, "place_Å": "2.94 -2.94 0.07", "from_the_nearest_atom_with_the_most_spin_Å": 4.15, "neighbours": "4 As at 2.42 to 2.46 Å", "spin_on_each_atom": {"HSE06": 0.022, "DD-PBE0": 0.027, "r²SCAN": 0.028, "PBEsol": 0.027, "PBEsol on the mesh": 0.024}, "spin_in_its_sphere_in_HSE06": {"s": 0.012, "p": 0.009, "d": 0.001}, "isotropic_a_MHz": {"HSE06": 66.2, "DD-PBE0": 90.6, "r²SCAN": 90.0, "PBEsol": 104, "PBEsol on the mesh": 84.4}, "axial_b_MHz": {"HSE06": 1.37, "DD-PBE0": 1.14, "r²SCAN": 1.43, "PBEsol": 0.77, "PBEsol on the mesh": 0.82}, "principal_values_in_HSE06_MHz": [68.9, 64.9, 64.7], "axis_of_b_in_HSE06": "0.50 -0.50 0.71"}, {"nucleus": "⁷⁵As", "count": 3, "place_Å": "1.52 1.29 1.52", "from_the_nearest_atom_with_the_most_spin_Å": 2.51, "neighbours": "3 Ga at 2.42 to 2.44 Å and 1 V at 2.51 Å", "spin_on_each_atom": {"HSE06": -0.006, "DD-PBE0": -0.004, "r²SCAN": -0.01, "PBEsol": -0.004, "PBEsol on the mesh": -0.005}, "spin_in_its_sphere_in_HSE06": {"s": -0.007, "p": -0.033, "d": 0.009}, "isotropic_a_MHz": {"HSE06": -45.4, "DD-PBE0": -41.7, "r²SCAN": -40.8, "PBEsol": -41.6, "PBEsol on the mesh": -39.4}, "axial_b_MHz": {"HSE06": -2.74, "DD-PBE0": -3.4, "r²SCAN": -3.32, "PBEsol": -4.09, "PBEsol on the mesh": -4.13}, "principal_values_in_HSE06_MHz": [-50.9, -43.1, -42.3], "axis_of_b_in_HSE06": "0.62 0.49 0.62", "quadrupole_coupling_eQVzz/h_MHz": {"HSE06": -106, "DD-PBE0": -92.7, "r²SCAN": -95.6, "PBEsol": -80.5, "PBEsol on the mesh": -79.1}, "η_in_HSE06": 0.0}, {"nucleus": "⁷⁵As", "count": 1, "place_Å": "-1.44 1.44 -1.45", "from_the_nearest_atom_with_the_most_spin_Å": 2.5, "neighbours": "3 Ga at 2.42 Å and 1 V at 2.50 Å", "spin_on_each_atom": {"HSE06": -0.008, "DD-PBE0": -0.005, "r²SCAN": -0.008, "PBEsol": -0.002, "PBEsol on the mesh": -0.002}, "spin_in_its_sphere_in_HSE06": {"s": -0.004, "p": -0.03, "d": 0.005}, "isotropic_a_MHz": {"HSE06": -25.6, "DD-PBE0": -25.6, "r²SCAN": -25.6, "PBEsol": -27.8, "PBEsol on the mesh": -29.3}, "axial_b_MHz": {"HSE06": -3.45, "DD-PBE0": -3.19, "r²SCAN": -3.31, "PBEsol": -2.84, "PBEsol on the mesh": -2.78}, "principal_values_in_HSE06_MHz": [-32.5, -22.1, -22.1], "axis_of_b_in_HSE06": "0.58 -0.58 0.58", "quadrupole_coupling_eQVzz/h_MHz": {"HSE06": -120, "DD-PBE0": -112, "r²SCAN": -116, "PBEsol": -103, "PBEsol on the mesh": -107}, "η_in_HSE06": 0.0}, {"nucleus": "⁶⁹Ga", "count": 6, "place_Å": "-2.72 -0.13 2.91", "from_the_nearest_atom_with_the_most_spin_Å": 3.98, "neighbours": "4 As at 2.44 to 2.47 Å", "spin_on_each_atom": {"HSE06": 0.009, "DD-PBE0": 0.011, "r²SCAN": 0.012, "PBEsol": 0.012, "PBEsol on the mesh": 0.013}, "spin_in_its_sphere_in_HSE06": {"s": 0.005, "p": 0.005, "d": -0.001}, "isotropic_a_MHz": {"HSE06": 28.0, "DD-PBE0": 38.4, "r²SCAN": 39.6, "PBEsol": 48.7, "PBEsol on the mesh": 49.8}, "axial_b_MHz": {"HSE06": 0.8, "DD-PBE0": 0.69, "r²SCAN": 0.87, "PBEsol": 0.54, "PBEsol on the mesh": 0.56}, "principal_values_in_HSE06_MHz": [29.6, 27.2, 27.2], "axis_of_b_in_HSE06": "-0.62 0.43 0.66"}, {"nucleus": "⁷⁵As", "count": 3, "caution": "Some of these results are doubtful; see the notes after them.", "place_Å": "4.36 -4.36 -1.33", "from_the_nearest_atom_with_the_most_spin_Å": 6.31, "neighbours": "4 Ga at 2.44 to 2.45 Å", "spin_on_each_atom": {"HSE06": 0.009, "DD-PBE0": 0.012, "r²SCAN": 0.012, "PBEsol": 0.012, "PBEsol on the mesh": 0.01}, "spin_in_its_sphere_in_HSE06": {"s": 0.002, "p": 0.004}, "isotropic_a_MHz": {"HSE06": 14.2, "DD-PBE0": 24.4, "r²SCAN": 23.6, "PBEsol": 33.9, "PBEsol on the mesh": 28.3}, "axial_b_MHz": {"HSE06": 0.92, "DD-PBE0": 1.01, "r²SCAN": 1.06, "PBEsol": 0.8, "PBEsol on the mesh": 0.73}, "principal_values_in_HSE06_MHz": [16.0, 13.3, 13.2], "axis_of_b_in_HSE06": "-0.55 0.55 0.62", "quadrupole_coupling_eQVzz/h_MHz": {"HSE06": -13.1, "DD-PBE0": -12.6, "r²SCAN": -12.6, "PBEsol": -10.2, "PBEsol on the mesh": -5.9}, "η_in_HSE06": 0.43, "notes_on_the_results": {"caution": ["Between the one k-point and the mesh, PBEsol differs by over a third in this shell's quadrupole coupling, so every method is rough there."]}}, {"nucleus": "⁶⁹Ga", "count": 3, "caution": "Some of these results are doubtful; see the notes after them.", "place_Å": "-2.77 -0.07 -2.78", "from_the_nearest_atom_with_the_most_spin_Å": 3.93, "neighbours": "4 As at 2.42 to 2.46 Å", "spin_on_each_atom": {"HSE06": 0.006, "DD-PBE0": 0.008, "r²SCAN": 0.008, "PBEsol": 0.01, "PBEsol on the mesh": 0.011}, "spin_in_its_sphere_in_HSE06": {"s": 0.002, "p": 0.001, "d": 0.001}, "isotropic_a_MHz": {"HSE06": 10.6, "DD-PBE0": 15.4, "r²SCAN": 14.6, "PBEsol": 18.8, "PBEsol on the mesh": 31.7}, "axial_b_MHz": {"HSE06": 0.32, "DD-PBE0": 0.38, "r²SCAN": 0.4, "PBEsol": 0.44, "PBEsol on the mesh": 0.32}, "principal_values_in_HSE06_MHz": [11.3, 10.4, 10.3], "axis_of_b_in_HSE06": "0.70 -0.10 0.70", "notes_on_the_results": {"caution": ["Between the one k-point and the mesh, PBEsol differs by over a third in this shell's largest hyperfine coupling, so every method is rough there."]}}, {"nucleus": "⁷⁵As", "count": 3, "place_Å": "-4.19 4.19 -1.34", "from_the_nearest_atom_with_the_most_spin_Å": 6.08, "neighbours": "4 Ga at 2.44 to 2.45 Å", "spin_on_each_atom": {"HSE06": 0.001, "DD-PBE0": 0.001, "r²SCAN": 0.001, "PBEsol": 0.002, "PBEsol on the mesh": 0.002}, "spin_in_its_sphere_in_HSE06": {"s": 0.001, "p": -0.001}, "isotropic_a_MHz": {"PBEsol": 21.7, "PBEsol on the mesh": 16.1}, "axial_b_MHz": {"HSE06": -0.19, "DD-PBE0": -0.25, "r²SCAN": -0.26, "PBEsol": -0.28, "PBEsol on the mesh": -0.21}, "principal_values_in_HSE06_MHz": [10.0, 9.93, 9.41], "axis_of_b_in_HSE06": "0.70 -0.70 -0.10", "quadrupole_coupling_eQVzz/h_MHz": {"HSE06": -7.87, "DD-PBE0": -6.73, "r²SCAN": -7.05, "PBEsol": -6.49, "PBEsol on the mesh": -7.84}, "η_in_HSE06": 0.04}], "agreement_between_methods": {"about": "Each is against HSE06. The overlap is 1 − Σ|s − s′|/Σ(|s| + |s′|) over all atoms, and is 1 where their spins are the same. The counts and the mean are over the shells above that have a principal value of 5 MHz or more in HSE06, and the mean is of the changes' sizes, in the principal value whose axis lies nearest to that of HSE06's largest.", "DD-PBE0": {"overlap_of_the_atoms'_spins": 0.96, "shells_with_the_same_sign_of_a": "8 of 8", "same_strongest_shell": true, "mean_change_in_the_largest_principal_value_percent": 32}, "r²SCAN": {"overlap_of_the_atoms'_spins": 0.96, "shells_with_the_same_sign_of_a": "7 of 8", "same_strongest_shell": true, "mean_change_in_the_largest_principal_value_percent": 39}, "PBEsol": {"overlap_of_the_atoms'_spins": 0.91, "shells_with_the_same_sign_of_a": "8 of 8", "same_strongest_shell": true, "mean_change_in_the_largest_principal_value_percent": 59}}, "host_crystal": {"space_group": "F-43m", "primitive_cell_Å": ["2.8340 -2.8341 0.0000", "-2.8340 0.0000 -2.8340", "2.8340 2.8341 0.0000"], "supercell_matrix": [[3, 6, 3], [3, 0, 3], [3, 0, -3]], "nearest_image_Å": 17}, "run_times": ["a rough start in PBEsol or PBEsol+U, an HSE06 relaxation, and the couplings in HSE06 and then in the three other methods, and in PBEsol on a mesh, in VASP (216 atoms): 23,637 s on 32 vCPUs (Intel Xeon)."]}